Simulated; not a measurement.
{"formula": "NaMg2(SeO3)2(OH)", "space_group": "Pnma", "property": "band gap under pressure", "method": {"name": "r²SCAN, from cells of slightly less and more volume with the shape and atoms relaxed, at 0 K", "program": "dft", "known_error": "In our tests of r²SCAN on nine mostly stiff crystals without moments, the gap's dE/d ln V was on average 1.0 eV from the measured one and its dE/dP 7 meV per GPa, though a soft crystal's error per GPa can be many times that."}, "notes": ["The remaining notes are on the crystal's structure and ground state.", "The gap in r²SCAN is typically 20 to 30% too narrow, by our tests."], "values": {"gap_slope_with_pressure_meV_per_GPa": -17.9, "gap_slope_with_log_volume_eV": 1.01, "least_direct_gap_slope_with_log_volume_eV": 1.01, "hydrostatic_bulk_modulus_GPa": 56.2}, "structure": {"cell": {"a": 13.232, "b": 6.049, "c": 8.265}, "sites": [["Na", "4c", 0.2502, 0.25, 0.3737], ["Mg", "4a", 0, 0, 0], ["Mg", "4c", 0.1131, 0.25, 0.7162], ["H", "4c", 0.1599, 0.25, 0.0328], ["Se", "4c", 0.3287, 0.25, 0.7269], ["Se", "4c", 0.4724, 0.25, 0.1199], ["O", "4c", 0.0871, 0.25, 0.47], ["O", "4c", 0.1001, 0.25, 0.9665], ["O", "4c", 0.3927, 0.25, 0.5446], ["O", "8d", 0.0182, 0.5303, 0.7494], ["O", "8d", 0.244, 0.0422, 0.697]], "relaxed_in": "r²SCAN", "starting_structure": "a calculated one from the Materials Project"}, "ground_state": {"method": "r²SCAN", "program": "dft", "energy_above_hull_meV_per_atom": 0, "band_gap_eV": 5.07, "magnetic_order": "none"}, "notes_on_the_results": {"notes": ["With 2% less and more volume (steps of 0.02 in ln V), and the shape and atoms relaxed, the pressure changes by +1.18 and −1.07 GPa, which is a bulk modulus of 56.2 GPa. Each 1% of volume changes a by 0.33%, b by 0.38% and c by 0.29%.", "The r²SCAN gap changes by −22 meV when squeezed and by +19 meV when stretched, so dE/d ln V is 1.01 eV and dE/dP is −17.9 meV per GPa.", "The gap stays direct, so the least direct gap has nearly the same slope."]}, "run_times": {"this_property": ["r²SCAN relaxation in a fixed cell, 6 runs (52 atoms, 60 k-points): from 15 s (2 steps) to 1.9 min (6 steps) on 16 vCPUs, summing to 7.1 min.", "r²SCAN single point with band energies, 3 runs (52 atoms, 18 k-points, bands at 33 k-points): 13 to 30 s each on 16 vCPUs, summing to 72 s.", "Together these used 2.2 vCPU-hours."]}}